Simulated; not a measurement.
{"formula": "Pd4Cu2Au3", "space_group": "C2/m", "property": "electric field gradients and quadrupole couplings", "method": {"name": "r²SCAN", "program": "our DFT code", "known_error": "These runs use's own PAW data, which differ from the ground state's."}, "notes": ["The gradients are for atoms at rest. Vzz is the tensor's principal value of largest size. A coupling is the size of eQVzz/h, for the isotope's tabulated quadrupole moment Q (Stone, IAEA, INDC(NDS)-0833, 2021). A site's number counts its element's sites in the structure's order.", "Spin–orbit coupling is left out, which can move the gradients at and beside Au. In our tests it moved some heavy elements' by next to nothing, and Bi's in Bi₂Se₃ by over half."], "caution": "Some of these results are doubtful; see the notes after them.", "structure": {"cell": {"a": 11.609, "b": 2.834, "c": 8.501, "beta": 104.05}, "sites": [["Pd", "4i", 0.0088, 0, 0.329], ["Pd", "4i", 0.3298, 0, 0.1109], ["Cu", "4i", 0.3334, 0, 0.7851], ["Au", "2a", 0, 0, 0], ["Au", "4i", 0.3307, 0, 0.433]], "relaxed_in": "r²SCAN", "starting_structure": "a calculated one from the Alexandria database"}, "values": {"sites": {"Pd1": {"Vzz_1e21_V_per_m2": 0.86, "asymmetry": 0.07, "isotope": "105Pd", "quadrupole_coupling_size_MHz": 13.8, "highest_NQR_line_MHz": 4.13}, "Pd2": {"Vzz_1e21_V_per_m2": -0.88, "asymmetry": 0.14, "isotope": "105Pd", "quadrupole_coupling_size_MHz": 14.1, "highest_NQR_line_MHz": 4.21}, "Cu": {"Vzz_1e21_V_per_m2": -1.12, "asymmetry": 0.45, "isotope": "63Cu", "quadrupole_coupling_size_MHz": 5.96, "highest_NQR_line_MHz": 3.08}, "Au1": {"Vzz_1e21_V_per_m2": 5.93, "asymmetry": 0.98, "isotope": "197Au", "quadrupole_coupling_size_MHz": 78.4, "highest_NQR_line_MHz": 45.1}, "Au2": {"Vzz_1e21_V_per_m2": 2.7, "asymmetry": 0.17, "Vzz_axis": "at 37° to its shortest bond (to Cu)", "isotope": "197Au", "quadrupole_coupling_size_MHz": 35.7, "highest_NQR_line_MHz": 17.9}}}, "ground_state": {"method": "r²SCAN", "program": "our DFT code", "energy_above_hull_meV_per_atom": 35, "magnetic_order": "none"}, "notes_on_the_results": {"notes": ["By Löwdin's projections in our DFT code, Au1's d orbitals hold 9.74 electrons, and dxy + dx²−y² − (dxz + dyz)/2 − dz² is −0.01, with z along the axis of Vzz; Au2's d orbitals hold 9.74 electrons, and dxy + dx²−y² − (dxz + dyz)/2 − dz² is −0.01, with z along the axis of Vzz. These counts move charge from anions to cations, so they compare only between sites with like neighbours, and to about 0.03 electron. A positive imbalance makes Vzz more positive, but uneven p orbitals, which aren't counted, often outweigh it.", "The gradient at Pd1 and Pd2 is what is left of large parts that cancel. In our repeats of gradients over 0.3 × 10²¹ V/m² that passed our other checks, our DFT code's and VASP's sizes differed by over a quarter at 3 of 36 sites of Pd.", "The gradient at Au1 and Au2 is less sure than the known error says. Those of linear gold(I) were 11 to 38% too small, and those of square-planar gold(III) up to 1.9 mm/s off, most of all where the measured one is near zero.", "At Pd1, Pd2 and Cu, a coarser mesh of k-points may change the gradient by up to a quarter, or by 0.04 × 10²¹ V/m² where it is small.", "Where the asymmetry is near 1, Vzz's sign and axis say little."]}, "run_times": {"this_property": ["Our DFT code, r²SCAN single point with electric field gradients (9 atoms, 2,880 k-points): 56 s on 16 vCPUs (Intel Xeon).", "Our DFT code, r²SCAN single point with electric field gradients on a coarser k-mesh as a check (9 atoms, 1,620 k-points): 42 s on 16 vCPUs (Intel Xeon).", "Our DFT code, r²SCAN single point (9 atoms, 750 k-points): 22 s on 16 vCPUs (AMD EPYC).", "Together these used 32 vCPU-minutes."]}}